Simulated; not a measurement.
{"formula": "ErAu3Al7", "space_group": "R-3c", "property": "shifts of the vibrations at Γ with pressure", "method": {"name": "harmonic modes at Γ, from force constants by perturbation theory in r²SCAN, in cells with 2% less and more volume, with the shape and atoms relaxed", "program": "Our DFT code, with our own scripts for the modes and their slopes", "known_error": "In our only test on a metal, Sb, the slope was nearly twice the measured one, while in 14 insulators without moments, half of 62 measured slopes, all under 10 cm⁻¹ per GPa, were met within 0.4."}, "notes": ["A Grüneisen parameter is −d ln ν/d ln V, and a slope is that times the frequency over the bulk modulus, both at zero pressure and 0 K.", "In our tests, two codes' Grüneisen parameters differed by up to 0.15 for lines above 170 cm⁻¹, and mostly by up to 0.4 for those from 90 to 150, and none under 90 was compared. For a line near 90 cm⁻¹ that pressure softens fast, they were −5.9 and −4.4.", "In our tests on 20 non-magnetic metals in r²SCAN, 1.5 times the k-points along each axis changed the highest line's Grüneisen parameter by 3% or less in 18, and by 10 and 14% in the other two.", "The k-points can move a metal's low modes far: in our tests a denser mesh raised one by half in one metal, and made a large imaginary one real in another.", "Our tests of these vibrations against measurement had no crystal with a partly filled 4f shell in the core.", "The values leave out spin–orbit coupling.", "The remaining notes are on the crystal's structure and ground state.", "Er is calculated as trivalent, with its 4f electrons held in the core, so their moment and levels are left out. Its PAW file is pslibrary's, regenerated with an added f projector that was set by agreement with VASP.", "The ground state's values with spin–orbit coupling are our DFT code's without it, plus the changes that VASP finds in r²SCAN, since our DFT code can't add it with our PAW files that hold 4f electrons in the core."], "caution": "Some of these results are doubtful; see the notes after them.", "values": {"highest_mode_slope_cm-1_per_GPa": 5.8, "highest_mode_gruneisen_parameter": 1.77, "least_gruneisen_parameter_of_modes_from_50_cm-1": 0.4, "modes": [{"frequency_cm-1": 75, "symmetry": "Eg", "allowed_in": "Raman", "gruneisen_parameter": 1.1, "slope_cm-1_per_GPa": 0.7, "kinetic_energy_and_motion": "Au 96%"}, {"frequency_cm-1": 80, "symmetry": "A2g", "allowed_in": "neither Raman nor infrared", "gruneisen_parameter": 0.5, "slope_cm-1_per_GPa": 0.3, "kinetic_energy_and_motion": "Au 92%"}, {"frequency_cm-1": 87, "symmetry": "Eu", "allowed_in": "infrared", "gruneisen_parameter": 2.3, "slope_cm-1_per_GPa": 1.7, "kinetic_energy_and_motion": "Er 72%, Au 25%"}, {"frequency_cm-1": 91, "symmetry": "A2u", "allowed_in": "infrared", "gruneisen_parameter": 1.7, "slope_cm-1_per_GPa": 1.4, "kinetic_energy_and_motion": "Au 95%"}, {"frequency_cm-1": 91, "symmetry": "Eu", "allowed_in": "infrared", "gruneisen_parameter": 1.6, "slope_cm-1_per_GPa": 1.3, "kinetic_energy_and_motion": "Au 74%, Er 19%"}, {"frequency_cm-1": 93, "symmetry": "A1u", "allowed_in": "neither Raman nor infrared", "gruneisen_parameter": 1.8, "slope_cm-1_per_GPa": 1.5, "kinetic_energy_and_motion": "Er 96%"}, {"frequency_cm-1": 95, "symmetry": "Eu", "allowed_in": "infrared", "gruneisen_parameter": 2.5, "slope_cm-1_per_GPa": 2.1, "kinetic_energy_and_motion": "Er 52%, Au 43%"}, {"frequency_cm-1": 96, "symmetry": "A1g", "allowed_in": "Raman", "gruneisen_parameter": 2.3, "slope_cm-1_per_GPa": 1.9, "kinetic_energy_and_motion": "Au 95%"}, {"frequency_cm-1": 97, "symmetry": "Eg", "allowed_in": "Raman", "gruneisen_parameter": 1.6, "slope_cm-1_per_GPa": 1.3, "kinetic_energy_and_motion": "Au 93%"}, {"frequency_cm-1": 99, "symmetry": "A2u", "allowed_in": "infrared", "gruneisen_parameter": 2.1, "slope_cm-1_per_GPa": 1.8, "kinetic_energy_and_motion": "Er 80%, Au 19%"}, {"frequency_cm-1": 100, "symmetry": "Eu", "allowed_in": "infrared", "gruneisen_parameter": 1.6, "slope_cm-1_per_GPa": 1.4, "kinetic_energy_and_motion": "Au 61%, Er 34%"}, {"frequency_cm-1": 107, "symmetry": "A1u", "allowed_in": "neither Raman nor infrared", "gruneisen_parameter": 2.1, "slope_cm-1_per_GPa": 1.9, "kinetic_energy_and_motion": "Au 89%"}, {"frequency_cm-1": 112, "symmetry": "Eg", "allowed_in": "Raman", "gruneisen_parameter": 1.7, "slope_cm-1_per_GPa": 1.7, "kinetic_energy_and_motion": "Au 92%"}, {"frequency_cm-1": 132, "symmetry": "A2g", "allowed_in": "neither Raman nor infrared", "gruneisen_parameter": 2.0, "slope_cm-1_per_GPa": 2.3, "kinetic_energy_and_motion": "Au 99%"}, {"frequency_cm-1": 135, "symmetry": "Eg", "allowed_in": "Raman", "gruneisen_parameter": 0.4, "slope_cm-1_per_GPa": 0.5, "kinetic_energy_and_motion": "Al 99%"}, {"frequency_cm-1": 148, "symmetry": "Eu", "allowed_in": "infrared", "gruneisen_parameter": 0.9, "slope_cm-1_per_GPa": 1.1, "kinetic_energy_and_motion": "Al 88%"}, {"frequency_cm-1": 173, "symmetry": "A2g", "allowed_in": "neither Raman nor infrared", "gruneisen_parameter": 0.91, "slope_cm-1_per_GPa": 1.4, "kinetic_energy_and_motion": "Al 95%"}, {"frequency_cm-1": 177, "symmetry": "A2u", "allowed_in": "infrared", "gruneisen_parameter": 1.17, "slope_cm-1_per_GPa": 1.8, "kinetic_energy_and_motion": "Al 87%"}, {"frequency_cm-1": 183, "symmetry": "Eu", "allowed_in": "infrared", "gruneisen_parameter": 1.62, "slope_cm-1_per_GPa": 2.6, "kinetic_energy_and_motion": "Al 92%"}, {"frequency_cm-1": 192, "symmetry": "Eg", "allowed_in": "Raman", "gruneisen_parameter": 1.47, "slope_cm-1_per_GPa": 2.5, "kinetic_energy_and_motion": "Al 95%"}, {"frequency_cm-1": 232, "symmetry": "A1g", "allowed_in": "Raman", "gruneisen_parameter": 2.18, "slope_cm-1_per_GPa": 4.4, "kinetic_energy_and_motion": "Al 100%"}, {"frequency_cm-1": 234, "symmetry": "A2u", "allowed_in": "infrared", "gruneisen_parameter": 2.13, "slope_cm-1_per_GPa": 4.4, "kinetic_energy_and_motion": "Al 98%"}, {"frequency_cm-1": 239, "symmetry": "A1u", "allowed_in": "neither Raman nor infrared", "gruneisen_parameter": 2.17, "slope_cm-1_per_GPa": 4.5, "kinetic_energy_and_motion": "Al 93%"}, {"frequency_cm-1": 247, "symmetry": "Eg", "allowed_in": "Raman", "gruneisen_parameter": 2.1, "slope_cm-1_per_GPa": 4.5, "kinetic_energy_and_motion": "Al 97%"}, {"frequency_cm-1": 247, "symmetry": "Eu", "allowed_in": "infrared", "gruneisen_parameter": 2.07, "slope_cm-1_per_GPa": 4.5, "kinetic_energy_and_motion": "Al 99%"}, {"frequency_cm-1": 264, "symmetry": "A2g", "allowed_in": "neither Raman nor infrared", "gruneisen_parameter": 2.06, "slope_cm-1_per_GPa": 4.7, "kinetic_energy_and_motion": "Al 98%"}, {"frequency_cm-1": 273, "symmetry": "Eu", "allowed_in": "infrared", "gruneisen_parameter": 1.86, "slope_cm-1_per_GPa": 4.4, "kinetic_energy_and_motion": "Al 98%"}, {"frequency_cm-1": 275, "symmetry": "Eg", "allowed_in": "Raman", "gruneisen_parameter": 1.91, "slope_cm-1_per_GPa": 4.6, "kinetic_energy_and_motion": "Al 97%"}, {"frequency_cm-1": 278, "symmetry": "Eg", "allowed_in": "Raman", "gruneisen_parameter": 1.85, "slope_cm-1_per_GPa": 4.5, "kinetic_energy_and_motion": "Al 97%"}, {"frequency_cm-1": 285, "symmetry": "A1g", "allowed_in": "Raman", "gruneisen_parameter": 1.37, "slope_cm-1_per_GPa": 3.4, "kinetic_energy_and_motion": "Al 100%"}, {"frequency_cm-1": 292, "symmetry": "A2g", "allowed_in": "neither Raman nor infrared", "gruneisen_parameter": 1.01, "slope_cm-1_per_GPa": 2.6, "kinetic_energy_and_motion": "Al 99%"}, {"frequency_cm-1": 294, "symmetry": "Eu", "allowed_in": "infrared", "gruneisen_parameter": 1.8, "slope_cm-1_per_GPa": 4.6, "kinetic_energy_and_motion": "Al 92%"}, {"frequency_cm-1": 297, "symmetry": "A2u", "allowed_in": "infrared", "gruneisen_parameter": 1.08, "slope_cm-1_per_GPa": 2.8, "kinetic_energy_and_motion": "Al 99%"}, {"frequency_cm-1": 297, "symmetry": "A1u", "allowed_in": "neither Raman nor infrared", "gruneisen_parameter": 1.31, "slope_cm-1_per_GPa": 3.4, "kinetic_energy_and_motion": "Al 99%"}, {"frequency_cm-1": 309, "symmetry": "A2u", "allowed_in": "infrared", "gruneisen_parameter": 1.55, "slope_cm-1_per_GPa": 4.2, "kinetic_energy_and_motion": "Al 91%"}, {"frequency_cm-1": 318, "symmetry": "Eu", "allowed_in": "infrared", "gruneisen_parameter": 1.8, "slope_cm-1_per_GPa": 5.0, "kinetic_energy_and_motion": "Al 93%"}, {"frequency_cm-1": 327, "symmetry": "A1u", "allowed_in": "neither Raman nor infrared", "gruneisen_parameter": 1.66, "slope_cm-1_per_GPa": 4.8, "kinetic_energy_and_motion": "Al 99%"}, {"frequency_cm-1": 330, "symmetry": "Eu", "allowed_in": "infrared", "gruneisen_parameter": 1.64, "slope_cm-1_per_GPa": 4.7, "kinetic_energy_and_motion": "Al 98%"}, {"frequency_cm-1": 331, "symmetry": "A2g", "allowed_in": "neither Raman nor infrared", "gruneisen_parameter": 1.62, "slope_cm-1_per_GPa": 4.7, "kinetic_energy_and_motion": "Al 99%"}, {"frequency_cm-1": 345, "symmetry": "A1g", "allowed_in": "Raman", "gruneisen_parameter": 1.87, "slope_cm-1_per_GPa": 5.6, "kinetic_energy_and_motion": "Al 96%"}, {"frequency_cm-1": 348, "symmetry": "Eg", "allowed_in": "Raman", "gruneisen_parameter": 1.78, "slope_cm-1_per_GPa": 5.4, "kinetic_energy_and_motion": "Al 97%"}, {"frequency_cm-1": 371, "symmetry": "Eg", "allowed_in": "Raman", "gruneisen_parameter": 1.77, "slope_cm-1_per_GPa": 5.8, "kinetic_energy_and_motion": "Al 98%"}], "bulk_modulus_GPa": 114, "percent_change_of_axes_for_1_percent_of_volume": {"a": 0.37, "c": 0.25}}, "structure": {"cell": {"a": 8.032, "c": 20.919}, "sites": [["Er", "6b", 0, 0, 0], ["Au", "18e", 0.3258, 0, 0.25], ["Al", "6a", 0, 0, 0.25], ["Al", "36f", 0.0101, 0.2053, 0.1371]], "relaxed_in": "r²SCAN", "starting_structure": "a measured one from the Crystallography Open Database"}, "ground_state": {"method": "r²SCAN", "program": "our DFT code", "energy_above_hull_meV_per_atom": 0, "magnetic_order_without_4f_moments": "none"}, "notes_on_the_results": {"notes": ["If it's really a metal, free electrons largely hide the infrared lines.", "A separate calculation of its harmonic spectrum, by frozen waves, found no imaginary mode at its own wavevectors."]}, "run_times": {"this_property": ["Our DFT code, r²SCAN relaxation in a fixed cell, 5 runs (22 atoms, 6×6×6 k-mesh): from 9 s (2 steps) to 33 s (3 steps) on 16 vCPUs, summing to 2.0 min.", "Our DFT code, r²SCAN DFPT Γ-point phonons with their ground state, 3 runs (22 atoms, 6×6×6 k-mesh): 36 to 44 min each on 16 vCPUs (Intel Xeon), summing to 2.0 h.", "Together these used 32 vCPU-hours."]}}